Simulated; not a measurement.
{"formula": "RuAsTe", "space_group": "P2_1/c", "property": "electric field gradients and quadrupole couplings", "method": {"name": "r²SCAN", "program": "dft", "known_error": "In our tests on 74 crystals, 83 quadrupole couplings of various elements lay typically 10% from the measured ones, and within 25% four times in five, though small ones can be far off."}, "notes": ["The gradients are for atoms at rest. Vzz is the tensor's principal value of largest size. A coupling is the size of eQVzz/h, for the isotope's tabulated quadrupole moment Q (Stone, IAEA, INDC(NDS)-0833, 2021).", "Spin–orbit coupling is left out, which can move the gradients at and beside Te. In our tests it moved some heavy elements' by next to nothing, and Bi's in Bi₂Se₃ by over half.", "The remaining notes are on the crystal's structure and ground state.", "A crystal with this formula and space group has been made, but this one began from another, predicted structure, and needn't have the same arrangement of atoms."], "caution": "The crystal's structure or ground state is in some doubt; see the notes after the results.", "structure": {"cell": {"a": 6.357, "b": 6.332, "c": 6.471, "beta": 113.44}, "sites": [["Ru", "4e", 0.2361, 0.0077, 0.2115], ["As", "4e", 0.3585, 0.1365, 0.6153], ["Te", "4e", 0.1629, 0.6283, 0.3144]], "relaxed_in": "r²SCAN", "starting_structure": "a guess, made by putting other elements into a known structure and scaling its cell"}, "values": {"sites": {"Ru": {"Vzz_1e21_V_per_m2": -7.15, "asymmetry": 0.49, "isotope": "101Ru", "quadrupole_coupling_size_MHz": 79.6, "highest_NQR_line_MHz": 22.9}, "As": {"Vzz_1e21_V_per_m2": 20.9, "asymmetry": 0.25, "Vzz_axis": "towards a neighbouring Te", "isotope": "75As", "quadrupole_coupling_size_MHz": 157, "highest_NQR_line_MHz": 79.4}, "Te": {"Vzz_1e21_V_per_m2": -18.1, "asymmetry": 0.14}}}, "ground_state": {"method": "r²SCAN", "program": "dft", "energy_above_hull_meV_per_atom": 136, "magnetic_order": "none"}, "notes_on_the_results": {"notes": ["By Löwdin's projections, As's p orbital along the axis of Vzz holds 0.97 electrons, and the two across it 1.23 each on average. These counts move charge from anions to cations, so they compare only between sites with like neighbours, and to about 0.03 electron. In our tests such counts followed large changes of a gradient, but not always those of about 10%.", "The remaining notes are on the crystal's structure and ground state.", "The crystal lies 136 meV per atom above another structure of this formula, one from the Materials Project in space group P2_1/c too but with its atoms arranged differently.", "In r²SCAN, a gap as narrow as this crystal's is often half the real one, or less."]}, "run_times": {"this_property": ["r²SCAN single point with electric field gradients (12 atoms, 180 k-points): 25 s on 4 vCPUs (AMD EPYC).", "r²SCAN single point (12 atoms, 180 k-points): 41 s on 4 vCPUs (AMD EPYC).", "Together these used 4.4 vCPU-minutes."]}}